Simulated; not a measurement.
{"formula": "Mg2Sn", "space_group": "Fm-3m", "property": "point defect", "of": {"defect": "N on Sn's site"}, "method": {"name": "DD-RSH-CAM supercell at one k-point, with the atoms held where r²SCAN left them after a search in PBEsol, and corrected for its size", "program": "VASP 6.6.1, with our DFT code for the band gap and the permittivities, and pydefect 0.10.1 for the correction", "known_error": "Seventeen donors' levels were 0.19 eV from measured ones on average, but the six deeper than 0.1 eV were 0.4 off and the worst 1.7."}, "notes": ["Charges from +1 to −1 were calculated, in a supercell of 48 atoms whose images lie 11.7 Å apart. There, at one mean-value k-point, away from Γ, VASP relaxed eleven defect structures with PBEsol, and then, with r²SCAN, the best at each charge that the defect held. A relaxation stops, often at its first step in the second functional, once it is predicted to gain under 4 meV more in the first or 8 meV in the second, and that gain is counted. One that runs out of steps may have up to 50 meV left. The size correction (after Kumagai and Oba) uses a static permittivity of 22.", "The values leave out spin–orbit coupling.", "The remaining notes are on the crystal's structure and ground state.", "With spin–orbit coupling a gap in r²SCAN is usually too narrow, so it needn't be nearer the real one than the gap without."], "caution": "Some of these results are doubtful; see the notes after them.", "structure": {"cell": {"a": 6.76}, "sites": [["Mg", "8c", 0.25, 0.25, 0.25], ["Sn", "4a", 0, 0, 0]], "relaxed_in": "r²SCAN", "starting_structure": "a measured one from the Crystallography Open Database"}, "values": {"host_band_gap_eV": 0.09, "stable_charges": [0], "further_charges_may_be_stable": true, "transition_levels": []}, "ground_state": {"method": "r²SCAN", "program": "our DFT code", "energy_above_hull_meV_per_atom": 0, "magnetic_order": "none"}, "notes_on_the_results": {"notes": ["VASP then ran DD-RSH-CAM on three of the defect's structures and on the perfect cell, with the atoms held. Those are the states that were stable in r²SCAN or might become so, and the hybrid hasn't tested any other charge. The valence-band top is the perfect cell's highest level, moved by r²SCAN's step from its k-point to the true top, and the gap of 0.1 eV is DD-RSH-CAM's by our DFT code. DD-RSH-CAM's share of exact exchange falls from 100% at short range to 7% at long range, which is the inverse of the crystal's electronic permittivity, and is half way between at 0.4 Å.", "The defect is neutral at every Fermi level, with no level found in the gap. No positive state was found to be stable in the gap (though the crossing (+1/0) lies only 0.04 eV inside the valence band). No negative state was found to be stable in the gap (though the crossing (0/−1) lies only 0.12 eV inside the conduction band).", "Counting from the valence-band top, the study from r²SCAN's energies, in HSE06's gap of 0.2 eV, has (+1/0) at 0.06 eV. That puts (+1/0) 0.14 eV below HSE06's conduction-band bottom.", "At a charge of 0, with one unpaired electron and 58% of the atoms' spin on one N, it has 4 Mg at 2.07 Å, where Sn had 8 Mg at 2.93 Å (of which 4 Mg are now 3.89 Å away), and lies 1.3 Å off the site.", "In our runs such a defect very seldom keeps an odd electron at every Fermi level, so another stable charge and its level may well have been missed. Only the nearest neighbours are listed, so longer bonds may be left out.", "The remaining notes are on the crystal's structure and ground state.", "In r²SCAN, a gap as narrow as this crystal's is often half the real one, or less."]}, "run_times": {"this_property": ["Our DFT code, r²SCAN DFPT permittivity and Born charges with their ground state (3 atoms, 6×6×6 k-mesh, 11×11×11 k-mesh for the density and further k-points of its own for the field's response): 44 s on 4 vCPUs (Intel Xeon Platinum 8259CL).", "Our DFT code, RPA@r²SCAN dielectric matrix at one q-point with its ground state (3 atoms, 2×2×2 k-mesh, 693 empty bands, 150 eV screening cutoff): 9 s on 4 vCPUs (Intel Xeon).", "Our DFT code, DD-RSH-CAM single point (3 atoms, 6×6×6 k-mesh): 15 s on 16 vCPUs (Intel Xeon).", "Our DFT code, DD-RSH-CAM's screened stand-in single point with band energies (3 atoms, 6×6×6 k-mesh, bands at 2 k-points): 17 s on 16 vCPUs (Intel Xeon).", "Our DFT code, r²SCAN single point (3 atoms, 5×5×5 k-mesh): 3 s on 4 vCPUs (Intel Xeon 6975P-C).", "Our DFT code, HSE06 single point with band energies (3 atoms, 6×6×6 k-mesh, bands at 2 k-points): 15 s on 16 vCPUs (Intel Xeon).", "Our DFT code, r²SCAN single point with band energies (3 atoms, 6×6×6 k-mesh, bands at 4 k-points): 3 s on 4 vCPUs (AMD EPYC).", "Our DFT code, r²SCAN DFPT Γ-point phonons, permittivity and Born charges with their ground state (3 atoms, 6×6×6 k-mesh, 9×9×9 k-mesh for the density and further k-points of its own for the field's response): 38 s on 4 vCPUs (AMD EPYC).", "pydefect, finite-size charge corrections, 11 runs: 1 to 3 s each on 4 vCPUs (AMD EPYC), summing to 22 s.", "Its runs, timed or not, include those on the perfect crystal, and the semilocal search for the defect's structures."]}}